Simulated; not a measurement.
{"material": "amorphous Sc₀.₉Hf₀.₁O₁.₅₅ on monolayer MoS₂", "family": "amorphous insulators on monolayer channels", "design": {"channel": "MoS2", "host": "Sc", "guest": "Hf", "share": 0.1, "nitrogen": 0}, "what": "one periodic stack of partly crystallised Sc₀.₉Hf₀.₁O₁.₅₅ and monolayer MoS₂, with two interfaces", "formula": "Hf5Mo12Sc42H8O77S24", "method": "A stack is periodic, with one perfect trigonal prismatic sheet of 12 formula units between the two faces of a film of the insulator. The film was melted and quenched alone by the learned potential PET-MAD, with every mass set to 25 u, and four hydrogens on each face, which extra anions balance (two H₂O in an oxide). Restraints kept it within 21 Å, the anions apart, and each hydrogen on an anion near its face. That potential, with D3's dispersion, laid the sheet on the film and set the stack's height. Then r²SCAN+rVV10 relaxed its atoms for up to about eight steps at Γ, and r²SCAN at one other k-point lined up the sheet and the film's middle by the potentials at their atoms. The insulator's edges are medians over 6 cells of the glass alone, which PET-MAD quenched and r²SCAN relaxed. They are from PBE0 with 1/ε∞ of exact exchange, in one snapshot of PET-MAD's zero-point and 300 K vibrations. The sheet is cut from the 2H crystal, as r²SCAN+rVV10 relaxes that. Its edges are the free sheet's in HSE06, each moved as spin–orbit coupling moves r²SCAN's. The code is our DFT code, but for the crystal, the spin–orbit shifts and the glass's ε∞, which are VASP's.", "check_against_measurements": {"summary": "This method failed its check, against 20 barriers for holes by photoemission on MoS₂ and WS₂ of one or more layers. A change of insulator was 1.31 eV off (root mean square), where 0.5 was allowed and predicting no change gives 1.28. The values were 1.0 eV off, and the worst, one each of TiO₂ and ZnO, 2.5 eV. Three changes of channel on silica were 0.95 eV off, against 0.57. Six conduction edges by internal photoemission were from 0.4 eV too low to 1.4 eV too high. These figures are from before hydrogen was tethered to the anions in the melt. The channel's gap, which the barrier for electrons subtracts, is unchecked, as are the density, the permittivity and the bonds.", "properties": {}}, "caveats": ["The barriers rest on the dipoles of the film's faces, which the potential and the assumed amount of hydrogen set, and the standard errors leave that out. The potential feels no long-range field, and nothing keeps a film unpolarised. So a stack's barriers are for the film's middle, between faces whose own can differ by 2 eV. An insulator that is grown on a sheet may meet it quite differently, and its screening of the sheet's gap isn't included.", "A stack has a gap if r²SCAN gives it over 0.3 eV at its one k-point. The others are averaged in, and the mean is unsound if they are the majority.", "By our own rule, a cell is partly crystallised if its cations' strongest Bragg peak is over half a perfect crystal's. Glassy ones have 0.15 to 0.4 of it, and some lie between.", "The hybrid's gaps of these glasses can miss those of real films by about 2 eV either way. Silica's is 9.9 eV against a measured 8.9 (Afanas'ev and Stesmans, 2000).", "The quick quench leaves defects in some films, such as molecules of water, or silicon with under four anions."], "this_stack": {"electron_barrier_ev": 2.514, "hole_barrier_ev": 1.244, "r2scan_gap_at_one_k_point_ev": 2.021}, "mean_of_all_stacks": {"electron_barrier_ev": 2.946, "hole_barrier_ev": 0.813, "percent_with_a_gap": 100.0}, "partly_crystallised": true, "strongest_bragg_peak_of_the_cations": 0.523, "closest_pair_across_without_hydrogen": {"atoms": "S–O", "angstrom": 2.85}, "hydrogens_on_no_anion": 0, "oxygens_with_two_or_more_hydrogens": 1, "quench_ps": 13.8, "structure_from_learned_potential": {"lattice_angstrom": [[11.0, 0.0, 0.0], [-5.5, 9.526, 0.0], [0.0, 0.0, 24.521]], "sites_fractional": [["Mo", 0.1588, 0.682, 0.0695], ["S", 0.8261, 0.3483, 0.0059], ["S", 0.8251, 0.3508, 0.1313], ["Mo", 0.3259, 0.0158, 0.0692], ["S", 0.9927, 0.6829, 0.0055], ["S", 0.9896, 0.6804, 0.1315], ["Mo", 0.1575, 0.183, 0.0705], ["S", 0.8244, 0.8497, 0.0068], ["S", 0.8275, 0.8516, 0.1334], ["Mo", 0.3259, 0.5184, 0.0718], ["S", 0.9922, 0.1823, 0.0065], ["S", 0.992, 0.1833, 0.1339], ["Mo", 0.4933, 0.8498, 0.0702], ["S", 0.1612, 0.5163, 0.0069], ["S", 0.1576, 0.5168, 0.1341], ["Mo", 0.4922, 0.349, 0.0707], ["S", 0.1591, 0.0173, 0.0061], ["S", 0.1589, 0.0166, 0.1321], ["Mo", 0.6586, 0.6832, 0.0706], ["S", 0.3256, 0.3528, 0.0094], ["S", 0.3248, 0.349, 0.1346], ["Mo", 0.8259, 0.0172, 0.0703], ["S", 0.4918, 0.6826, 0.0076], ["S", 0.4934, 0.6849, 0.1346], ["Mo", 0.658, 0.1813, 0.0694], ["S", 0.3268, 0.849, 0.0063], ["S", 0.3257, 0.8495, 0.1327], ["Mo", 0.8247, 0.516, 0.0683], ["S", 0.492, 0.1835, 0.0063], ["S", 0.4916, 0.1811, 0.1333], ["Mo", 0.9918, 0.849, 0.0692], ["S", 0.6566, 0.5163, 0.0064], ["S", 0.6596, 0.5155, 0.1333], ["Mo", 0.9937, 0.3493, 0.0698], ["S", 0.6592, 0.0151, 0.0065], ["S", 0.6592, 0.0171, 0.1335], ["Sc", 0.122, 0.6832, 0.28], ["Sc", 0.1315, 0.1639, 0.7832], ["O", 0.7499, 0.7915, 0.4326], ["O", 0.7888, 0.2895, 0.3523], ["O", 0.3291, 0.7682, 0.2764], ["O", 0.5863, 0.6566, 0.5783], ["O", 0.769, 0.536, 0.3545], ["O", 0.8276, 0.6589, 0.7863], ["O", 0.184, 0.3472, 0.6804], ["O", 0.0938, 0.6758, 0.5317], ["Sc", 0.9615, 0.0499, 0.5589], ["O", 0.9353, 0.1263, 0.763], ["O", 0.6484, 0.9678, 0.3174], ["O", 0.0464, 0.0627, 0.2462], ["O", 0.5506, 0.2374, 0.7618], ["Sc", 0.0919, 0.3515, 0.612], ["O", 0.5902, 0.2972, 0.2756], ["O", 0.3091, 0.828, 0.4026], ["Sc", 0.664, 0.6861, 0.7642], ["O", 0.4222, 0.7747, 0.5219], ["Sc", 0.319, 0.0138, 0.7583], ["O", 0.0478, 0.7796, 0.3293], ["Sc", 0.741, 0.0849, 0.4903], ["O", 0.9078, 0.2931, 0.6687], ["Hf", 0.4475, 0.8509, 0.3383], ["Sc", 0.4198, 0.9932, 0.6326], ["Sc", 0.5869, 0.2493, 0.5548], ["O", 0.1692, 0.366, 0.7891], ["O", 0.4662, 0.0573, 0.345], ["Sc", 0.2724, 0.4966, 0.3465], ["Sc", 0.4915, 0.0762, 0.4295], ["Sc", 0.888, 0.4723, 0.6546], ["O", 0.3668, 0.3037, 0.8927], ["O", 0.8829, 0.8808, 0.3426], ["O", 0.8014, 0.7798, 0.6946], ["Sc", 0.7642, 0.4902, 0.276], ["Sc", 0.9739, 0.7842, 0.7315], ["O", 0.9499, 0.4503, 0.4529], ["Hf", 0.3362, 0.477, 0.7378], ["Sc", 0.1649, 0.6807, 0.6974], ["O", 0.8352, 0.6634, 0.5665], ["Sc", 0.7136, 0.694, 0.5063], ["O", 0.1028, 0.3183, 0.3749], ["O", 0.2267, 0.0897, 0.3338], ["O", 0.3325, 0.0899, 0.6749], ["O", 0.0993, 0.5389, 0.6301], ["Sc", 0.7641, 0.1586, 0.6174], ["O", 0.9804, 0.5163, 0.7356], ["O", 0.5303, 0.6162, 0.6965], ["Sc", 0.5101, 0.8084, 0.704], ["Sc", 0.9838, 0.8773, 0.2702], ["O", 0.2231, 0.8209, 0.6221], ["O", 0.3144, 0.649, 0.73], ["Sc", 0.1945, 0.9282, 0.3839], ["O", 0.5226, 0.4058, 0.6183], ["O", 0.8229, 0.2262, 0.2456], ["Sc", 0.749, 0.3862, 0.4129], ["O", 0.081, 0.9628, 0.5434], ["Sc", 0.519, 0.2895, 0.6838], ["O", 0.2289, 0.2699, 0.4714], ["Sc", 0.0454, 0.7908, 0.5859], ["Sc", 0.7871, 0.9753, 0.3804], ["Sc", 0.8528, 0.9826, 0.7039], ["O", 0.6629, 0.2208, 0.4762], ["Sc", 0.076, 0.3205, 0.4504], ["O", 0.766, 0.557, 0.463], ["O", 0.27, 0.1185, 0.8174], ["O", 0.4736, 0.9711, 0.718], ["Sc", 0.193, 0.1627, 0.6632], ["O", 0.9445, 0.5045, 0.2609], ["Sc", 0.4337, 0.2372, 0.3309], ["O", 0.6552, 0.4033, 0.8455], ["O", 0.1684, 0.3892, 0.2781], ["Hf", 0.8643, 0.7234, 0.3909], ["O", 0.8022, 0.2754, 0.7866], ["O", 0.5012, 0.5654, 0.4791], ["O", 0.6189, 0.048, 0.5596], ["Sc", 0.6616, 0.1571, 0.2982], ["Sc", 0.9835, 0.3265, 0.749], ["O", 0.4554, 0.9997, 0.8237], ["Sc", 0.4541, 0.3158, 0.8122], ["O", 0.5987, 0.9562, 0.4312], ["O", 0.2567, 0.4939, 0.5658], ["Hf", 0.2684, 0.1301, 0.519], ["O", 0.9171, 0.135, 0.3201], ["Sc", 0.7798, 0.4486, 0.7748], ["O", 0.9826, 0.0753, 0.6375], ["O", 0.9765, 0.6899, 0.661], ["O", 0.3905, 0.0797, 0.5626], ["Sc", 0.8893, 0.5296, 0.5177], ["O", 0.9005, 0.1205, 0.4424], ["O", 0.4552, 0.6854, 0.3668], ["Sc", 0.9783, 0.359, 0.308], ["Sc", 0.4159, 0.4498, 0.5593], ["O", 0.0728, 0.0065, 0.7266], ["O", 0.7687, 0.9125, 0.533], ["O", 0.7176, 0.4674, 0.6957], ["Hf", 0.2567, 0.6769, 0.573], ["O", 0.4223, 0.786, 0.6285], ["O", 0.1196, 0.831, 0.2278], ["O", 0.6933, 0.9643, 0.6521], ["O", 0.6641, 0.8726, 0.761], ["O", 0.3425, 0.2878, 0.7326], ["O", 0.8, 0.3858, 0.5772], ["O", 0.3773, 0.3814, 0.3548], ["O", 0.1155, 0.5611, 0.3472], ["O", 0.5324, 0.2845, 0.4036], ["O", 0.4883, 0.5136, 0.7962], ["O", 0.928, 0.2151, 0.5546], ["O", 0.2444, 0.5473, 0.4414], ["Sc", 0.1241, 0.6329, 0.4229], ["O", 0.0384, 0.7746, 0.4323], ["Sc", 0.4259, 0.3813, 0.4362], ["O", 0.4679, 0.319, 0.5139], ["Sc", 0.6237, 0.0943, 0.7758], ["O", 0.7954, 0.6819, 0.2479], ["Sc", 0.4465, 0.7061, 0.449], ["Sc", 0.1272, 0.1966, 0.3057], ["O", 0.2219, 0.2342, 0.5832], ["O", 0.1686, 0.82, 0.75], ["O", 0.3032, 0.0541, 0.4491], ["O", 0.6028, 0.1942, 0.6394], ["Sc", 0.681, 0.6091, 0.6398], ["Sc", 0.589, 0.8486, 0.5779], ["H", 0.7154, 0.6935, 0.2416], ["H", 0.205, 0.9035, 0.212], ["H", 0.8348, 0.2734, 0.2113], ["H", 0.8779, 0.0876, 0.2858], ["H", 0.4404, 0.0182, 0.8606], ["H", 0.6832, 0.4745, 0.8731], ["H", 0.38, 0.3591, 0.9253], ["H", 0.3021, 0.2069, 0.9019]]}, "structure_after_r2scan": {"lattice_angstrom": [[11.0, 0.0, 0.0], [-5.5, 9.526, 0.0], [0.0, 0.0, 24.521]], "sites_fractional": [["Mo", 0.1249, 0.6886, 0.0675], ["S", 0.7929, 0.3549, 0.0039], ["S", 0.7909, 0.3566, 0.1307], ["Mo", 0.292, 0.0221, 0.0672], ["S", 0.959, 0.6892, 0.0034], ["S", 0.9572, 0.687, 0.1305], ["Mo", 0.1247, 0.1884, 0.0685], ["S", 0.7917, 0.8559, 0.0046], ["S", 0.7931, 0.8559, 0.1319], ["Mo", 0.2921, 0.5234, 0.0691], ["S", 0.9589, 0.189, 0.0047], ["S", 0.9595, 0.1889, 0.1325], ["Mo", 0.4599, 0.8559, 0.0675], ["S", 0.1258, 0.5217, 0.0047], ["S", 0.125, 0.5234, 0.1325], ["Mo", 0.4585, 0.3552, 0.0681], ["S", 0.1253, 0.023, 0.0038], ["S", 0.126, 0.0217, 0.1312], ["Mo", 0.6253, 0.6889, 0.0682], ["S", 0.2907, 0.357, 0.006], ["S", 0.292, 0.3551, 0.1325], ["Mo", 0.7927, 0.0231, 0.0684], ["S", 0.4584, 0.688, 0.0045], ["S", 0.4599, 0.6905, 0.1323], ["Mo", 0.6251, 0.1884, 0.0676], ["S", 0.2925, 0.8552, 0.0037], ["S", 0.2935, 0.8556, 0.1304], ["Mo", 0.7917, 0.5224, 0.0668], ["S", 0.4589, 0.1892, 0.0039], ["S", 0.458, 0.1878, 0.1314], ["Mo", 0.9591, 0.8553, 0.0676], ["S", 0.624, 0.5223, 0.0039], ["S", 0.6255, 0.5215, 0.1314], ["Mo", 0.9593, 0.3555, 0.0684], ["S", 0.6267, 0.0225, 0.0041], ["S", 0.6252, 0.0226, 0.1319], ["Sc", 0.1254, 0.6841, 0.2804], ["Sc", 0.1438, 0.1598, 0.7841], ["O", 0.7489, 0.7858, 0.4325], ["O", 0.7956, 0.2914, 0.3528], ["O", 0.3336, 0.7805, 0.2753], ["O", 0.5963, 0.6511, 0.5793], ["O", 0.7743, 0.5355, 0.3555], ["O", 0.8423, 0.6563, 0.7866], ["O", 0.1915, 0.3416, 0.6831], ["O", 0.1035, 0.6699, 0.5322], ["Sc", 0.9663, 0.0439, 0.5581], ["O", 0.9488, 0.1234, 0.7631], ["O", 0.6527, 0.9666, 0.3179], ["O", 0.047, 0.0616, 0.2487], ["O", 0.5614, 0.2299, 0.7624], ["Sc", 0.1025, 0.3436, 0.6128], ["O", 0.5967, 0.2962, 0.2759], ["O", 0.3131, 0.8276, 0.4021], ["Sc", 0.6781, 0.6808, 0.7637], ["O", 0.4326, 0.7691, 0.5223], ["Sc", 0.3367, 0.0101, 0.7589], ["O", 0.051, 0.7778, 0.3299], ["Sc", 0.7448, 0.0823, 0.4912], ["O", 0.9185, 0.2885, 0.6694], ["Hf", 0.4509, 0.8515, 0.3379], ["Sc", 0.4312, 0.9895, 0.6325], ["Sc", 0.5957, 0.2546, 0.5576], ["O", 0.1842, 0.3611, 0.7909], ["O", 0.476, 0.0598, 0.3464], ["Sc", 0.2785, 0.4941, 0.3481], ["Sc", 0.4977, 0.0771, 0.4307], ["Sc", 0.9013, 0.4678, 0.6553], ["O", 0.3804, 0.326, 0.8907], ["O", 0.8938, 0.8847, 0.3452], ["O", 0.815, 0.7748, 0.6941], ["Sc", 0.7682, 0.4891, 0.2774], ["Sc", 0.9879, 0.7808, 0.7315], ["O", 0.9581, 0.4478, 0.4534], ["Hf", 0.3494, 0.4734, 0.7386], ["Sc", 0.1791, 0.6767, 0.6975], ["O", 0.8463, 0.6619, 0.5671], ["Sc", 0.7206, 0.6892, 0.5066], ["O", 0.1061, 0.3164, 0.3766], ["O", 0.2327, 0.0864, 0.334], ["O", 0.3449, 0.0857, 0.6761], ["O", 0.1117, 0.5336, 0.6311], ["Sc", 0.7735, 0.1539, 0.6182], ["O", 0.9953, 0.5138, 0.7363], ["O", 0.5425, 0.6095, 0.6961], ["Sc", 0.5232, 0.8033, 0.7043], ["Sc", 0.985, 0.8758, 0.2716], ["O", 0.2351, 0.8176, 0.6214], ["O", 0.3285, 0.6454, 0.7313], ["Sc", 0.198, 0.9265, 0.3852], ["O", 0.5435, 0.3998, 0.6158], ["O", 0.8292, 0.231, 0.2447], ["Sc", 0.7553, 0.385, 0.4142], ["O", 0.0919, 0.9622, 0.5464], ["Sc", 0.5322, 0.2867, 0.6847], ["O", 0.2313, 0.2639, 0.4738], ["Sc", 0.057, 0.7869, 0.5862], ["Sc", 0.7909, 0.9742, 0.3812], ["Sc", 0.8666, 0.9787, 0.7039], ["O", 0.6695, 0.2201, 0.4779], ["Sc", 0.0801, 0.3175, 0.4524], ["O", 0.7753, 0.5559, 0.4638], ["O", 0.2868, 0.1169, 0.8176], ["O", 0.4889, 0.9678, 0.7183], ["Sc", 0.2044, 0.1581, 0.6645], ["O", 0.9489, 0.5049, 0.2612], ["Sc", 0.4398, 0.2344, 0.3314], ["O", 0.6686, 0.3998, 0.8459], ["O", 0.1741, 0.3863, 0.2797], ["Hf", 0.8694, 0.7219, 0.392], ["O", 0.8158, 0.2718, 0.7858], ["O", 0.5077, 0.5605, 0.4796], ["O", 0.6266, 0.0413, 0.5614], ["Sc", 0.6694, 0.1566, 0.299], ["Sc", 0.9997, 0.3238, 0.7489], ["O", 0.4704, 0.9942, 0.8249], ["Sc", 0.4673, 0.312, 0.8121], ["O", 0.6037, 0.9549, 0.4319], ["O", 0.2651, 0.4876, 0.5657], ["Hf", 0.2776, 0.128, 0.5208], ["O", 0.9192, 0.1362, 0.3208], ["Sc", 0.7957, 0.4462, 0.7755], ["O", 0.9951, 0.0778, 0.6369], ["O", 0.9895, 0.6851, 0.6611], ["O", 0.4028, 0.0804, 0.5638], ["Sc", 0.8988, 0.5267, 0.5184], ["O", 0.904, 0.1172, 0.4431], ["O", 0.4586, 0.6854, 0.3655], ["Sc", 0.9851, 0.3602, 0.3086], ["Sc", 0.4264, 0.4465, 0.5602], ["O", 0.0825, 0.0022, 0.7263], ["O", 0.7754, 0.9057, 0.5327], ["O", 0.7302, 0.4643, 0.6974], ["Hf", 0.2671, 0.6712, 0.5733], ["O", 0.4309, 0.7785, 0.6296], ["O", 0.1151, 0.8265, 0.2252], ["O", 0.7048, 0.9579, 0.6521], ["O", 0.6791, 0.8676, 0.7607], ["O", 0.3569, 0.2856, 0.7324], ["O", 0.8119, 0.3845, 0.5787], ["O", 0.3779, 0.3748, 0.3564], ["O", 0.123, 0.5615, 0.3469], ["O", 0.5385, 0.2839, 0.4044], ["O", 0.5025, 0.5104, 0.7963], ["O", 0.9369, 0.2116, 0.5543], ["O", 0.2538, 0.5458, 0.441], ["Sc", 0.1325, 0.6312, 0.4234], ["O", 0.0436, 0.7717, 0.4333], ["Sc", 0.428, 0.3749, 0.4374], ["O", 0.4752, 0.3165, 0.5136], ["Sc", 0.638, 0.0909, 0.7763], ["O", 0.798, 0.6805, 0.2481], ["Sc", 0.4592, 0.7047, 0.4486], ["Sc", 0.1312, 0.1945, 0.3095], ["O", 0.241, 0.2373, 0.5861], ["O", 0.1835, 0.8182, 0.749], ["O", 0.3094, 0.0532, 0.4501], ["O", 0.6145, 0.1903, 0.6409], ["Sc", 0.6963, 0.6058, 0.6394], ["Sc", 0.5979, 0.843, 0.5788], ["H", 0.7192, 0.69, 0.237], ["H", 0.2074, 0.9049, 0.2183], ["H", 0.8426, 0.2961, 0.2159], ["H", 0.883, 0.0874, 0.2865], ["H", 0.4493, 0.0136, 0.8608], ["H", 0.6951, 0.4745, 0.8719], ["H", 0.3851, 0.4015, 0.9123], ["H", 0.319, 0.2394, 0.9095]]}, "definitions": "The barrier for holes is the channel's valence edge less the insulator's, and that for electrons is the insulator's conduction edge less the channel's. By our own rule, the glass's valence edge passes over one filled level for every 20 anions, which in oxides usually puts it 0.2 to 0.7 eV under the highest, and with nitrogen can put it further. Its conduction edge passes over up to as many empty levels that are spread over fewer than ten atoms.", "run_times": ["r²SCAN and HSE06 on the channel in our DFT code, 2 runs (3 to 12 atoms): 8 to 30 s each on 16 vCPUs (AMD EPYC, Intel Xeon).", "melt, quench and vibrations of the glass with PET-MAD, 6 runs (102 atoms): 848 to 882 s each on 4 vCPUs (Intel Xeon).", "r²SCAN relaxation of the glass in our DFT code, 6 runs (102 atoms): 96 to 300 s each on 16 vCPUs (AMD EPYC, Intel Xeon).", "levels of the glass in our DFT code, once with HSE06 and twice with dielectric-dependent PBE0, 6 runs (102 atoms): 408 to 604 s each on 16 vCPUs (AMD EPYC, Intel Xeon).", "melt and quench of the film with PET-MAD, 16 runs (132 atoms): 2,021 to 2,594 s each on 4 vCPUs (AMD EPYC).", "relaxation of the sheet on the film with PET-MAD and D3, 16 runs (168 atoms): 514 to 681 s each on 4 vCPUs (AMD EPYC).", "r²SCAN+rVV10 relaxation of the stack in our DFT code, 16 runs (168 atoms): 72 to 140 s each on 16 vCPUs (AMD EPYC, Intel Xeon)."]}